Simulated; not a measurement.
{"formula": "Hf4AlAsN2", "space_group": "P-6m2", "property": "relaxed structure and formation energy", "method": {"name": "r²SCAN", "program": "dft", "known_error": "On compounds other than oxides and halides in our tests, it missed measured formation enthalpies by 0.06 eV per atom and volumes by 1.6% on average. Its competing phases and elements may have used any of our builds. Put on one zero, their energies agreed within 0.13 meV per atom in nine of ten, but about one magnetic run in fifty ended in another state."}, "notes": ["A learned potential took the relaxation's first steps, and DFT finished it. No distortion of lower symmetry was looked for, except any that an order of spins or orbitals brings, so the crystal may be unstable against one.", "The values with spin–orbit coupling rest on a further run, with no atom moved. All the others leave it out.", "The hull is built from a list of measured and predicted phases of these elements, in the same method. Most of those were relaxed by a learned potential and then loosely by DFT, which in a few left the potential's cell as it was.", "In our tests the cohesive energies of 22 transition metals missed by 0.4 eV per atom on average, and a compound carries its elements' errors in proportion.", "The states at the Fermi level are averaged over about 0.1 eV.", "A label such as Hf1 counts that element's sites, in the structure's order.", "Our list of phases has no other structure of this formula, so none was compared."], "values": {"formation_energy_eV_per_atom": -1.256, "energy_above_hull_meV_per_atom": 119, "cohesive_energy_eV_per_atom": 6.44, "band_gap_eV": 0.0, "states_at_fermi_level_per_eV_per_atom": 0.3, "unenhanced_sommerfeld_coefficient_mJ_per_K2_per_mol_of_atoms": 0.7, "density_g_per_cm3": 11.32, "volume_Å3_per_atom": 15.47, "magnetic_order": "none", "formation_energy_with_spin_orbit_eV_per_atom": -1.256, "band_gap_with_spin_orbit_eV": 0.0, "states_at_fermi_level_with_spin_orbit_per_eV_per_atom": 0.3, "dimensions_of_bonding": 3, "is_polar": false, "nearest_neighbours_Å": {"Hf–N": 2.26, "Hf–As": 2.67, "Hf–Al": 2.94}, "neighbours": {"Hf1": "3 N at 2.27 Å, 3 As at 2.67 Å and 10 Hf (3 at 3.12, 6 at 3.29 and 1 at 3.75 Å) [HfN₃As₃ octahedron, angles 76 to 95°]", "Hf2": "3 N at 2.26 Å, 3 Al at 2.94 Å and 9 Hf (3 at 3.12 and 6 at 3.29 Å)", "Al": "6 Hf at 2.94 Å and 6 Al at 3.29 Å [anticuboctahedron]", "As": "6 Hf at 2.67 Å", "N": "6 Hf (3 at 2.26 and 3 at 2.27 Å)"}, "lowest_mixture_of_other_formulas": [{"formula": "HfN", "space_group": "P6_3/mmc", "share_of_atoms": 0.375, "formation_energy_eV_per_atom": -1.918, "structure_is_from": "OQMD"}, {"formula": "Hf3AsN", "space_group": "Cmcm", "share_of_atoms": 0.312, "formation_energy_eV_per_atom": -1.332, "structure_is_from": "Alexandria"}, {"formula": "HfAl2", "space_group": "P6_3/mmc", "share_of_atoms": 0.188, "formation_energy_eV_per_atom": -0.512, "structure_is_from": "the Materials Project"}, {"formula": "HfAs", "space_group": "P6_3/mmc", "share_of_atoms": 0.125, "formation_energy_eV_per_atom": -1.151, "structure_is_from": "the Materials Project"}], "energy_above_that_mixture_meV_per_atom": 119}, "structure": {"cell": {"a": 3.293, "c": 13.18}, "sites": [["Hf", "2g", 0, 0, 0.3577], ["Hf", "2h", "1/3", "2/3", 0.1703], ["Al", "1a", 0, 0, 0], ["As", "1d", "1/3", "2/3", 0.5], ["N", "2i", "2/3", "1/3", 0.2637]], "relaxed_in": "r²SCAN", "before_relaxation": {"source": "a calculated one from the Open Quantum Materials Database", "space_group": "P-6m2", "cell": {"a": 3.292, "c": 13.235}, "sites": [["Hf", "2g", 0, 0, 0.3562], ["Hf", "2h", "1/3", "2/3", 0.1696], ["Al", "1a", 0, 0, 0], ["As", "1d", "1/3", "2/3", 0.5], ["N", "2i", "2/3", "1/3", 0.2617]]}}, "notes_on_the_results": {"notes": ["Through its 3 As and 3 N, Hf1 shares a face with 1 Hf, edges with 9 Hf, and corners with 9 Hf (Hf–N/As–Hf 138 to 180°). Through its 3 N, Hf2 shares edges with 3 Hf, and corners with 9 Hf (Hf–N–Hf 93 to 180°). That count leaves out Al.", "The formation energy is relative to hcp Hf, fcc Al, black As (not its usual form) and N₂ molecules.", "The HfN in the mixture lies 39 meV per atom below a measured form, which is in space group Fm-3m (COD 1539063).", "No lower state came from starting with parallel spins.", "Its electrons could fill whole bands, but these overlap the next by at least 1.10 eV."]}, "run_times": {"relaxation_and_ground_state": ["The learned potential PET-MAD, first guess at the structure, which DFT may not use (8 atoms): 13 s on 4 vCPUs (AMD EPYC).", "r²SCAN single point, 5 runs (8 atoms): from 10 s (363 k-points, light settings) to 24 s (900 k-points) on 4 vCPUs (Intel Xeon), summing to 84 s.", "r²SCAN relaxation (8 atoms, 363 k-points, 5 steps): 25 s on 4 vCPUs (Intel Xeon).", "r²SCAN relaxation (8 atoms, 900 k-points, 5 steps): 11 s on 16 vCPUs (AMD EPYC).", "r²SCAN single point with band energies (8 atoms, 432 k-points, bands at 150 k-points): 32 s on 4 vCPUs (Intel Xeon).", "r²SCAN single point with density of states (8 atoms, 243 k-points, 1,944-point k-mesh for the density of states): 27 s on 4 vCPUs (Intel Xeon).", "r²SCAN+SOC single point with density of states (8 atoms, 243 k-points, 1,944-point k-mesh for the density of states): 33 s on 16 vCPUs (Intel Xeon).", "Together these used 24 vCPU-minutes."]}}